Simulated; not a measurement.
{"formula": "BaPbMnS3", "space_group": "Cmcm", "property": "relaxed structure and formation energy", "method": {"name": "r²SCAN+rVV10", "program": "dft"}, "notes": ["A learned potential took the relaxation's first steps, and DFT finished it. No distortion of lower symmetry was looked for, except any that an order of spins or orbitals brings, so the crystal may be unstable against one.", "The values with spin–orbit coupling rest on a further run, with no atom moved and the spins started along c. All the others leave it out. In our tests on four compounds of Pb, formation energies lay 0.12 eV per atom below measured enthalpies on average without the coupling, and 0.03 below with it.", "The hull is built from a list of measured and predicted phases of these elements, in the same method. Most of those were relaxed by a learned potential and then loosely by DFT, which in a few left the potential's cell as it was.", "In our tests the cohesive energies of 22 transition metals missed by 0.4 eV per atom on average, and a compound carries its elements' errors in proportion.", "Without spin–orbit coupling, which lowers free atoms of Tl, Pb, Bi and Po, the cohesive energy is too high.", "A label such as S1 counts that element's sites, in the structure's order.", "Our list of phases has no other structure of this formula, so none was compared.", "Its gap is called direct or indirect in the zone of the magnetic cell, which is twice as large as the crystal's primitive cell and folds its bands.", "Without spin–orbit coupling, the gap in r²SCAN+rVV10 of a compound of Pb, Bi or Po can be far wider than the real one, as it is in PbTe and Bi₂Te₃.", "With spin–orbit coupling a gap in r²SCAN+rVV10 is usually too narrow, so it needn't be nearer the real one than the gap without.", "r²SCAN+rVV10 can choose the wrong magnetic order, or give one to a crystal that really has none."], "structure": {"cell": {"a": 4.156, "b": 13.693, "c": 11.129}, "sites": [["Ba", "4c", 0, 0.254, 0.25], ["Pb", "4a", 0, 0, 0], ["Mn", "4c", 0, 0.5329, 0.25], ["S", "4c", 0, 0.9341, 0.25], ["S", "8f", 0, 0.3601, 0.5818]], "relaxed_in": "r²SCAN+rVV10", "before_relaxation": {"source": "a calculated one from the Open Quantum Materials Database", "space_group": "Cmcm", "cell": {"a": 4.19, "b": 13.806, "c": 11.3}, "sites": [["Ba", "4c", 0, 0.2539, 0.25], ["Pb", "4a", 0, 0, 0], ["Mn", "4c", 0, 0.5342, 0.25], ["S", "4c", 0, 0.9341, 0.25], ["S", "8f", 0, 0.3616, 0.5849]]}}, "values": {"formation_energy_eV_per_atom": -1.364, "energy_above_hull_meV_per_atom": 76, "cohesive_energy_eV_per_atom": 4.37, "band_gap_eV": 1.83, "gap_is_direct": false, "least_direct_gap_eV": 1.9, "density_g_per_cm3": 5.2, "volume_Å3_per_atom": 26.39, "magnetic_order": "antiferromagnetic", "kind_of_order_is_decided_in_this_method": true, "net_moment_μB_per_formula_unit": 0.0, "formation_energy_with_spin_orbit_eV_per_atom": -1.321, "band_gap_with_spin_orbit_eV": 1.61, "dimensions_of_bonding": 3, "is_polar": false, "nearest_neighbours_Å": {"Mn–S": 2.38, "Pb–S": 2.92, "Ba–S": 3.2}, "neighbours": {"Ba": "8 S (4 at 3.20, 2 at 3.23 and 2 at 3.97 Å) and 3 Mn (2 at 3.67 and 1 at 3.82 Å) [1 more S at 4.38 Å]", "Pb": "6 S (2 at 2.92 and 4 at 2.97 Å) [PbS₆ octahedron, angles 85 to 95°]", "Mn": "4 S (2 at 2.38 and 2 at 2.48 Å) [MnS₄ tetrahedron, angles 104 to 114°]", "S1": "2 Mn at 2.48 Å (114° apart), 2 Pb at 2.92 Å and 2 Ba at 3.23 Å", "S2": "1 Mn at 2.38 Å, 2 Pb at 2.97 Å and 3 Ba (2 at 3.20 and 1 at 3.97 Å)"}, "shortest_distances_of_other_pairs_Å": {"Pb–Mn": 3.5}, "lowest_mixture_of_other_formulas": [{"formula": "BaMnS2", "space_group": "Pnma", "share_of_atoms": 0.667, "formation_energy_eV_per_atom": -1.825, "structure_is_from": "the Materials Project"}, {"formula": "PbS", "space_group": "Fm-3m", "share_of_atoms": 0.333, "formation_energy_eV_per_atom": -0.671, "structure_is_from": "the Materials Project"}], "energy_above_that_mixture_meV_per_atom": 76}, "notes_on_the_results": {"notes": ["Through its 8 S, Ba shares faces with 2 Ba, edges with 4 Ba, 6 Pb and 3 Mn, and corners with 4 Pb and 4 Mn. Through its 6 S, Pb shares edges with 6 Ba, 2 Pb and 4 Mn, and corners with 4 Ba and 2 Pb (Pb–S–Pb 144°). Through its 4 S, Mn shares edges with 3 Ba and 4 Pb, and corners with 4 Ba and 2 Mn (Mn–S–Mn 114°).", "The formation energy is relative to bcc Ba, fcc Pb, antiferromagnetic δ-Mn (lower in r²SCAN+rVV10 than its usual form) and orthorhombic S₈."], "on_the_method": {"known_error": "On compounds with a large volume per atom in our tests, it missed measured formation enthalpies by 0.06 eV per atom and volumes by 1.7% on average. Its competing phases and elements may have used any of our builds. Put on one zero, their energies agreed within 0.13 meV per atom in nine of ten, but about one magnetic run in fifty ended in another state."}}, "run_times": {"relaxation_and_ground_state": ["The learned potential PET-OMat, first guess at the structure, which DFT may not use (12 atoms): 11 s on 4 vCPUs (AMD EPYC).", "r²SCAN+rVV10 single point, 8 runs (spin-polarised): from 11 s (12 atoms, 24 k-points, light settings) to 27 s (24 atoms, 12 k-points, light settings) on 4 vCPUs (Intel Xeon), summing to 2.3 min.", "r²SCAN+rVV10 single point, 7 runs (spin-polarised): from 7 s (24 atoms, 12 k-points, light settings) to 34 s (24 atoms, 72 k-points) on 16 vCPUs, summing to 96 s.", "r²SCAN+rVV10 relaxation, 2 runs (spin-polarised): 25 s (12 atoms, 40 k-points, 7 steps) and 28 s (24 atoms, 20 k-points, 5 steps) on 16 vCPUs (Intel Xeon).", "r²SCAN+rVV10 single point with band energies, 4 runs (24 atoms, spin-polarised): from 15 s (12 k-points, bands at 14 k-points) to 87 s (72 k-points, bands at 70 k-points) on 16 vCPUs, summing to 2.6 min.", "r²SCAN+rVV10+SOC single point with band energies, 2 runs (24 atoms, 12 k-points): 66 s (bands at 14 k-points) and 88 s (with a search for the band edges over many further k-points) on 16 vCPUs (Intel Xeon).", "Together these used 2.2 vCPU-hours."]}}